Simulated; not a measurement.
{"formula": "Ni7Al3", "space_group": "C2/m", "property": "orbital make-up of the electronic states", "method": {"name": "r²SCAN, with Löwdin's projections of the states", "program": "our DFT code", "known_error": "In our tests on 61 crystals, our DFT code and VASP agreed within 0.05 eV on a centre and 1 point on a share nine times in ten, but another choice of orbitals often changes a share by 10 to 60% of itself, and typically moves a centre by 0.1 eV, or by 0.3 for an early metal's d and 0.7 for a metal's p."}, "notes": ["Our DFT code projects the states on free atoms' orbitals, made orthogonal by Löwdin's method, and our own script averages over energy, so counts and shares are approximate.", "A shell's centre is the mean energy of the middle 80% of its filled states, over all its element's atoms, and its marks are the means around their 10% and 90% points. Its count includes its share of the bonds, so a formally empty shell has one too.", "Energies are from the Fermi level, and states are counted down to −12 eV, or −17 for Al 3p. A shell may have gaps between its marks, so its centre is a mean and needn't be a level. Weight in a distant band can pull a mark far out, and the centre too.", "Densities of states are of both spins, and are converged to about 5%, except beside narrow peaks and in dips. Those at the Fermi level are averaged over about 0.1 eV, so beside a steep edge they take in its tail.", "The rest of the states lies in shells that aren't named, such as most elements' outer s, or in no orbital, as between the atoms. Most metals' empty p shells aren't projected on, so their neighbours' counts and shares take in part of that weight."], "caution": "The crystal's structure or ground state is in some doubt; see the notes after the results.", "values": {"filled_shells": {"Ni 3d": {"electrons_per_atom": 8.9, "centre_eV": -1.96, "lower_mark_eV": -3.8, "upper_mark_eV": -0.6}, "Al 3p": {"electrons_per_atom": 2.4, "centre_eV": -4.3, "lower_mark_eV": -7.7, "upper_mark_eV": -1.6}}, "states_at_the_fermi_level_per_eV_per_atom": 0.56, "mean_states_per_eV_per_atom_in_ranges_from_the_fermi_level": {"−1.5 to 0 eV": 1.81, "−0.3 to 0 eV": 0.97, "0 to 0.3 eV": 0.46, "0 to 1.5 eV": 0.39}, "shares_at_the_fermi_level_percent": {"Ni 3d": 82, "Al 3p": 9, "the rest": 9}, "states_at_the_fermi_level_per_eV_per_atom_of_its_element": {"Ni 3d": 0.66, "Al 3p": 0.17}}, "structure": {"cell": {"a": 12.79, "b": 3.638, "c": 4.961, "beta": 105.58}, "sites": [["Ni", "2a", 0, 0, 0], ["Ni", "4i", 0.2026, 0, 0.6151], ["Ni", "4i", 0.3959, 0, 0.1805], ["Ni", "4i", 0.402, 0, 0.6839], ["Al", "2c", 0, 0, 0.5], ["Al", "4i", 0.1945, 0, 0.1211]], "relaxed_in": "r²SCAN", "starting_structure": "a calculated one from the Open Quantum Materials Database"}, "ground_state": {"method": "r²SCAN", "program": "our DFT code", "energy_above_hull_meV_per_atom": 21, "magnetic_order": "antiferromagnetic", "kind_of_order_is_decided_in_this_method": false}, "notes_on_the_results": {"notes": ["Within 1.5 eV of the Fermi level the density of states, per eV and atom and averaged over about 0.1 eV, is highest (2.59) at −1.05 eV. Within 1.5 eV of the Fermi level it is lowest (0.32) at the upper end of that range.", "The remaining notes are on the crystal's structure and ground state.", "Learned potentials relaxed some other structures of this formula and put them higher, and DFT didn't calculate them, so one may still be lower.", "The magnetic order is undecided, since the lowest states are too close to rank with confidence. Only some starts reach its moments, and DFT often gives such a metal moments that the real one lacks, so this one's may not be real."]}, "run_times": {"this_property": ["Our DFT code, r²SCAN single point with density of states (20 atoms, 10×10×10 k-mesh, 19×19×19 k-mesh for the density of states, spin-polarised): 7.3 min on 16 vCPUs (AMD EPYC)."]}}